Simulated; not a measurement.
{"formula": "NaUI6", "space_group": "C2", "property": "band gap", "method": {"name": "HSE06, without phonons or spin–orbit coupling", "program": "dft", "known_error": "We have no test on such magnets, and in our tests on four magnetic dioxides of actinides HSE06 missed the measured gap by 0.3 eV on average."}, "notes": ["Whether the gap is direct is judged in the zone of the magnetic cell, which is twice as large as the crystal's primitive cell and folds its bands.", "Spin–orbit coupling, which is left out, splits a partly filled f shell, and may change this gap markedly.", "The remaining notes are on the crystal's structure and ground state.", "The ground state's moments on uranium are the spins alone, without the orbital moments that spin–orbit coupling brings. The real moments on uranium, and their order, may be quite different, or they may vanish.", "r²SCAN+U can choose the wrong magnetic order, or give one to a crystal that really has none."], "caution": "The crystal's structure or ground state is in some doubt; see the notes after the results.", "structure": {"cell": {"a": 7.672, "b": 13.221, "c": 7.646, "beta": 110.25}, "sites": [["Na", "2a", 0, 0, 0], ["U", "2b", 0, 0.168, 0.5], ["I", "4c", 0.2339, 0.3234, 0.7419], ["I", "4c", 0.2388, 0.0097, 0.737], ["I", "4c", 0.2411, 0.1693, 0.2736]], "relaxed_in": "r²SCAN+U (U = 1 eV on uranium)", "starting_structure": "a calculated one, made by putting other elements into a structure from the Materials Project or the Crystallography Open Database and relaxing it with the learned potential PET-OMat"}, "values": {"band_gap_eV": 1.75, "gap_type": "indirect", "least_direct_gap_eV": 1.79, "band_gap_with_spin_orbit_eV": null, "sizes_of_the_largest_moments_within_atomic_spheres_μB": {"U": 1.39}}, "ground_state": {"method": "r²SCAN+U", "program": "dft", "energy_above_hull_meV_per_atom": 35, "band_gap_eV": 1.01, "band_gap_with_spin_orbit_eV": 0.94, "magnetic_order": "antiferromagnetic"}, "notes_on_the_results": {"notes": ["HSE06 with spin–orbit coupling isn't set up here for magnets. The change that the coupling makes in r²SCAN+U would leave a gap of 1.68 eV, but what it does to this partly filled shell there needn't hold in HSE06.", "The remaining notes are on the crystal's structure and ground state.", "Another structure of this formula, one built by analogy with a form of BaUI₆, in space group C2/c, lies 17 meV per atom below the crystal."]}, "run_times": {"this_property": ["HSE06 single point with band energies, 2 runs (16 atoms, 12 k-points, bands at 4 k-points, spin-polarised): 11 to 17 min each on 32 vCPUs (Intel Xeon).", "PBEsol+U single point, 2 runs (16 atoms, 4 k-points, spin-polarised): 21 to 54 s each on 4 vCPUs (Intel Xeon).", "PBEsol+U search for the lowest filling of the orbitals (16 atoms, 4 k-points, spin-polarised, light settings): 15 min on 4 vCPUs (Intel Xeon).", "Together these used 16 vCPU-hours."]}}